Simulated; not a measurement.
{"material": "amorphous Zr₀.₈Be₀.₂O₁.₈ on GaN", "family": "amorphous insulators on GaN and silicon carbide", "design": {"channel": "GaN", "host": "Zr", "guest": "Be", "share": 0.2, "nitrogen": 0}, "what": "one cell of amorphous Zr₀.₈Be₀.₂O₁.₈", "formula": "Be7Zr28O63", "method": "Quenched from the melt with the learned potential PET-MAD, which also gave the vibrations, and relaxed with its cell in r²SCAN (our DFT code). The gap with vibrations is from one snapshot, so its difference from the gap at rest is noisy. A gap is at Γ. It passes over one filled level for every 20 anions, and up to as many empty ones that are spread over fewer than ten atoms. The optical permittivity is from r²SCAN in VASP.", "check_against_measurements": {"summary": "Barriers for holes were compared with 18 photoemission values from three groups, mostly of simple oxides on GaN. A change of insulator within one group's values was 0.63 eV off, against 1.03 eV for predicting no change, but among the metal oxides alone it was hardly better than predicting no change. Barriers for electrons failed the same check (1.6 eV off, no better than no change), and oxynitrides, the interface's own dipole and the other properties are unchecked.", "properties": {"barrier for holes": {"bar": "missed, with an error in a change of 0.63 eV, where 0.5 was allowed and predicting no change gives 1.03", "least_change_taken_as_resolved": "0.65 eV"}}, "failed": {"barrier for electrons": "an error in a change of 1.63 eV, against a bar of 0.50 and 1.60 for predicting no change"}}, "known_limit": "Against 12 measured cases on GaN and SiC, ten of this method's conduction edges were within about 0.8 eV, as often high as low. MgO's was about 3 eV too low, and that of an oxide of Al and Ti 1.5 eV too high. So a change in the barrier for electrons between insulators was no better than predicting none.", "caveats": ["By our own rule, a cell is partly crystallised if its cations' strongest Bragg peak is over half a perfect crystal's. Glassy ones have 0.15 to 0.4 of it, and some lie between.", "The hybrid's gaps of these glasses can miss those of real films by about 2 eV either way. Silica's is 9.9 eV against a measured 8.9 (Afanas'ev and Stesmans, 2000), and MgO's barriers on GaN are 2.3 eV for holes and 0.1 for electrons, against a measured 1.2 and 2.8 (Supardan and colleagues, 2019)."], "quench_ps": 14.1, "partly_crystallised": false, "density_g_cm3": 4.975, "optical_permittivity_zz": 4.329, "gap_ev": {"r2scan": 4.046, "hse06": 5.134, "dielectric_dependent_pbe0": 5.719, "dielectric_dependent_pbe0_with_vibrations": 5.633}, "cations": {"Be": {"anions_around": 3.857, "median_bond_angstrom": 1.614}, "Zr": {"anions_around": 6.536, "median_bond_angstrom": 2.134}}, "largest_force_left_ev_angstrom": 0.052, "structure_from_learned_potential": {"lattice_angstrom": [[10.658, 0.0, 0.0], [0.0, 10.658, 0.0], [0.0, 0.0, 10.658]], "sites_fractional": [["O", 0.3114, 0.4055, 0.6487], ["Zr", 0.963, 0.7245, 0.9469], ["Zr", 0.3667, 0.9323, 0.3468], ["Zr", 0.1641, 0.6864, 0.4518], ["O", 0.529, 0.0142, 0.9647], ["O", 0.8704, 0.2803, 0.5755], ["O", 0.1124, 0.5727, 0.6084], ["Zr", 0.1985, 0.9668, 0.9498], ["Be", 0.481, 0.7295, 0.5225], ["Zr", 0.452, 0.6828, 0.9217], ["O", 0.9461, 0.4158, 0.7706], ["O", 0.9197, 0.2745, 0.96], ["Zr", 0.5979, 0.1272, 0.8266], ["Zr", 0.1043, 0.4378, 0.2836], ["O", 0.0476, 0.0941, 0.8763], ["O", 0.6761, 0.4918, 0.7436], ["O", 0.9083, 0.1468, 0.2197], ["O", 0.5657, 0.8027, 0.0694], ["Zr", 0.4537, 0.2493, 0.3887], ["O", 0.8938, 0.4025, 0.2643], ["Zr", 0.7128, 0.8657, 0.9365], ["Be", 0.9832, 0.9657, 0.8163], ["O", 0.5102, 0.0648, 0.4254], ["O", 0.9054, 0.9224, 0.9409], ["O", 0.7769, 0.0544, 0.4563], ["Zr", 0.7006, 0.6844, 0.6642], ["O", 0.0888, 0.8616, 0.8083], ["O", 0.0162, 0.0971, 0.4387], ["O", 0.0449, 0.3468, 0.4407], ["Zr", 0.9346, 0.0991, 0.0457], ["O", 0.5851, 0.8236, 0.5859], ["O", 0.5898, 0.7553, 0.8251], ["Zr", 0.921, 0.9505, 0.5289], ["O", 0.104, 0.8076, 0.0507], ["O", 0.7968, 0.7107, 0.3253], ["O", 0.8242, 0.7298, 0.8175], ["Zr", 0.2242, 0.6981, 0.1446], ["O", 0.9246, 0.0257, 0.6935], ["O", 0.5462, 0.3594, 0.4907], ["O", 0.1352, 0.3309, 0.1229], ["O", 0.9937, 0.5998, 0.3922], ["Zr", 0.741, 0.411, 0.8981], ["O", 0.5387, 0.6038, 0.5768], ["O", 0.6598, 0.2039, 0.3063], ["O", 0.8137, 0.7433, 0.081], ["Be", 0.6545, 0.0566, 0.3754], ["O", 0.4317, 0.016, 0.1749], ["O", 0.4759, 0.2709, 0.7843], ["Be", 0.4297, 0.0638, 0.5608], ["O", 0.2315, 0.5762, 0.3063], ["O", 0.6506, 0.5496, 0.2162], ["Zr", 0.2347, 0.5421, 0.7575], ["O", 0.26, 0.3218, 0.3418], ["O", 0.302, 0.7315, 0.7998], ["O", 0.0947, 0.5928, 0.889], ["O", 0.0949, 0.8464, 0.5365], ["O", 0.7004, 0.9664, 0.774], ["O", 0.4928, 0.7779, 0.3599], ["Zr", 0.8477, 0.5722, 0.1993], ["O", 0.6008, 0.5356, 0.9707], ["O", 0.3381, 0.8379, 0.0245], ["O", 0.747, 0.2397, 0.7965], ["O", 0.5197, 0.0514, 0.6719], ["O", 0.3497, 0.1911, 0.5556], ["Zr", 0.528, 0.4549, 0.1149], ["Zr", 0.6417, 0.7806, 0.2452], ["Zr", 0.0449, 0.4255, 0.9739], ["Zr", 0.2388, 0.8611, 0.6726], ["O", 0.0566, 0.5707, 0.1339], ["Be", 0.8604, 0.6703, 0.453], ["Zr", 0.8616, 0.22, 0.3814], ["O", 0.2765, 0.0202, 0.7731], ["Zr", 0.6017, 0.1269, 0.1364], ["O", 0.6303, 0.3002, 0.027], ["Zr", 0.9392, 0.2167, 0.7521], ["O", 0.4169, 0.5306, 0.8167], ["Be", 0.4592, 0.9202, 0.0589], ["O", 0.377, 0.5825, 0.085], ["O", 0.8391, 0.7839, 0.5499], ["Zr", 0.2608, 0.185, 0.1522], ["O", 0.2243, 0.8132, 0.2957], ["O", 0.6632, 0.9661, 0.2524], ["O", 0.7428, 0.0667, 0.0208], ["O", 0.1196, 0.2229, 0.6627], ["O", 0.868, 0.5183, 0.0], ["O", 0.4472, 0.2753, 0.1865], ["Zr", 0.1712, 0.2003, 0.4756], ["O", 0.323, 0.719, 0.5482], ["O", 0.2637, 0.0953, 0.3277], ["O", 0.1244, 0.0541, 0.1057], ["Zr", 0.2872, 0.2271, 0.7718], ["Zr", 0.5045, 0.4376, 0.6589], ["Be", 0.6044, 0.937, 0.6669], ["O", 0.3297, 0.9577, 0.531], ["O", 0.1951, 0.3739, 0.8638], ["O", 0.2973, 0.1522, 0.9684], ["O", 0.8064, 0.5604, 0.5424], ["Zr", 0.952, 0.4571, 0.5804]]}, "structure_after_r2scan": {"lattice_angstrom": [[10.608, -0.004, 0.047], [-0.004, 10.608, 0.217], [0.047, 0.217, 10.759]], "sites_fractional": [["O", 0.3115, 0.4111, 0.6549], ["Zr", 0.9634, 0.7185, 0.9485], ["Zr", 0.3578, 0.9274, 0.3682], ["Zr", 0.1625, 0.6932, 0.4502], ["O", 0.5187, 0.0239, 0.9697], ["O", 0.884, 0.2888, 0.5658], ["O", 0.1259, 0.5889, 0.6137], ["Zr", 0.1927, 0.9651, 0.9536], ["Be", 0.4867, 0.7413, 0.5189], ["Zr", 0.4504, 0.681, 0.918], ["O", 0.9512, 0.4167, 0.7636], ["O", 0.9191, 0.273, 0.9589], ["Zr", 0.5999, 0.1283, 0.8276], ["Zr", 0.1155, 0.4333, 0.2863], ["O", 0.0423, 0.091, 0.8757], ["O", 0.6722, 0.4908, 0.7412], ["O", 0.89, 0.1504, 0.2134], ["O", 0.5666, 0.8051, 0.0696], ["Zr", 0.4702, 0.2606, 0.3841], ["O", 0.9084, 0.3997, 0.2868], ["Zr", 0.7138, 0.8588, 0.9331], ["Be", 0.9808, 0.9643, 0.8172], ["O", 0.5038, 0.0623, 0.427], ["O", 0.9041, 0.9155, 0.9413], ["O", 0.7683, 0.0585, 0.4642], ["Zr", 0.7007, 0.6863, 0.6632], ["O", 0.0871, 0.8587, 0.8102], ["O", 0.0102, 0.1098, 0.4356], ["O", 0.088, 0.3662, 0.4607], ["Zr", 0.9291, 0.0952, 0.0471], ["O", 0.587, 0.8322, 0.5864], ["O", 0.5904, 0.7559, 0.8242], ["Zr", 0.9201, 0.9561, 0.5297], ["O", 0.1009, 0.8023, 0.0518], ["O", 0.78, 0.6844, 0.3229], ["O", 0.8259, 0.727, 0.8156], ["Zr", 0.2262, 0.6962, 0.1458], ["O", 0.925, 0.0258, 0.6929], ["O", 0.5549, 0.3754, 0.4854], ["O", 0.1343, 0.3236, 0.1284], ["O", 0.9946, 0.6122, 0.4061], ["Zr", 0.7453, 0.4093, 0.892], ["O", 0.5291, 0.6126, 0.5841], ["O", 0.6532, 0.2048, 0.3072], ["O", 0.81, 0.7337, 0.0832], ["Be", 0.6493, 0.0572, 0.3796], ["O", 0.4301, 0.0012, 0.1825], ["O", 0.4747, 0.27, 0.7837], ["Be", 0.4268, 0.0785, 0.5617], ["O", 0.2335, 0.5774, 0.3126], ["O", 0.6553, 0.4975, 0.2099], ["Zr", 0.2356, 0.5402, 0.7651], ["O", 0.2725, 0.3098, 0.3268], ["O", 0.3086, 0.7296, 0.785], ["O", 0.0989, 0.5899, 0.8964], ["O", 0.0916, 0.8522, 0.5344], ["O", 0.6967, 0.968, 0.7741], ["O", 0.5024, 0.7817, 0.3603], ["Zr", 0.836, 0.5565, 0.1962], ["O", 0.61, 0.5388, 0.9675], ["O", 0.3368, 0.8335, 0.0191], ["O", 0.7519, 0.2395, 0.7902], ["O", 0.5136, 0.0562, 0.6737], ["O", 0.3663, 0.2147, 0.5434], ["Zr", 0.5251, 0.4416, 0.0976], ["Zr", 0.645, 0.7909, 0.2431], ["Zr", 0.0468, 0.4189, 0.9811], ["Zr", 0.2324, 0.87, 0.6738], ["O", 0.0577, 0.5643, 0.1384], ["Be", 0.8552, 0.6702, 0.4501], ["Zr", 0.8524, 0.2199, 0.3779], ["O", 0.2768, 0.017, 0.7823], ["Zr", 0.5979, 0.118, 0.1335], ["O", 0.6297, 0.2914, 0.0108], ["Zr", 0.9441, 0.2185, 0.7469], ["O", 0.4155, 0.5229, 0.8293], ["Be", 0.4544, 0.9178, 0.0613], ["O", 0.3771, 0.5789, 0.0846], ["O", 0.8328, 0.7899, 0.5343], ["Zr", 0.2599, 0.1758, 0.1575], ["O", 0.2258, 0.8139, 0.2888], ["O", 0.6721, 0.9721, 0.2578], ["O", 0.7382, 0.0557, 0.0169], ["O", 0.1301, 0.2111, 0.6636], ["O", 0.8702, 0.5126, 0.0004], ["O", 0.45, 0.2618, 0.1751], ["Zr", 0.1835, 0.1931, 0.4772], ["O", 0.331, 0.7666, 0.5233], ["O", 0.2466, 0.0802, 0.3245], ["O", 0.115, 0.049, 0.1067], ["Zr", 0.2859, 0.2235, 0.7818], ["Zr", 0.5027, 0.4364, 0.655], ["Be", 0.6004, 0.9429, 0.6678], ["O", 0.2985, 0.9999, 0.5396], ["O", 0.1911, 0.366, 0.8679], ["O", 0.2901, 0.148, 0.9714], ["O", 0.8075, 0.5639, 0.5505], ["Zr", 0.9627, 0.4658, 0.5752]]}, "run_times": ["r²SCAN and HSE06 on the channel's crystal in our DFT code (4 atoms): 11 s on 16 vCPUs (Intel Xeon).", "melt, quench and vibrations of the glass with PET-MAD, 6 runs (98 atoms): 1,507 to 1,770 s each on 4 vCPUs (AMD EPYC).", "r²SCAN relaxation of the glass in our DFT code, 6 runs (98 atoms): 100 to 441 s each on 16 vCPUs (AMD EPYC, Intel Xeon).", "levels of the glass in our DFT code, once with HSE06 and twice with dielectric-dependent PBE0, 6 runs (98 atoms): 173 to 365 s each on 16 vCPUs (AMD EPYC, Intel Xeon).", "melt and quench of the insulator on the channel with PET-MAD, 10 runs (289 atoms): 825 to 2,373 s each on 16 vCPUs (AMD EPYC, Intel Xeon).", "r²SCAN relaxation of the stack in our DFT code, 10 runs (379 atoms): 349 to 1,138 s each on 16 vCPUs (AMD EPYC, Intel Xeon)."]}